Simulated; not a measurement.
{"formula": "LaAg6Zn2", "space_group": "P4/mmm", "property": "plasma frequency and Fermi velocity", "method": {"name": "r²SCAN", "program": "The DFT code and BoltzTraP2 26.3.1", "known_error": "In our tests on 28 metals, its plasma frequencies missed the measured ones by 13% in the median and were mostly too high, most of all in the magnets Fe and FeSn, at 1.7 and 2.6 times the measured."}, "notes": ["BoltzTraP2 interpolated the bands from 1904 irreducible k-points. The sums over the Fermi surface are at 300 K, without spin–orbit coupling. The plasma frequency is Drude's, unscreened. All electrons are taken to have one mean free path λ, which isn't calculated. Correlations that make electrons heavier are left out."], "structure": {"cell": {"a": 4.275, "c": 9.462}, "sites": [["La", "1a", 0, 0, 0], ["Ag", "1b", 0, 0, 0.5], ["Ag", "1d", 0.5, 0.5, 0.5], ["Ag", "4i", 0, 0.5, 0.2947], ["Zn", "2h", 0.5, 0.5, 0.1335]], "relaxed_in": "r²SCAN", "starting_structure": "a calculated one from the Alexandria database"}, "values": {"plasma_frequency_eV": 4.77, "rms_fermi_velocity_1e5_m_per_s": 6.28, "resistivity_times_mean_free_path_1e-16_ohm_m2": 14.7, "lowest_plasma_frequency_eV": 4.44, "highest_plasma_frequency_eV": 4.93, "resistivity_times_mean_free_path_along_best_axis_1e-16_ohm_m2": 13.4, "resistivity_times_mean_free_path_along_worst_axis_1e-16_ohm_m2": 18.2}, "ground_state": {"method": "r²SCAN", "program": "dft", "energy_above_hull_meV_per_atom": 26, "magnetic_order": "none"}, "notes_on_the_results": {"notes": ["The plasma frequency is 4.93 eV in the ab plane and 4.44 along c, with a root mean square of 4.77. On their own k-mesh, these sums have 0.42 states per eV and atom at the Fermi level.", "The resistivity times λ is 13.4 × 10⁻¹⁶ Ω m² in the ab plane and 18.2 along c, with a harmonic mean of 14.7."]}, "run_times": {"this_property": ["r²SCAN single point with band energies (9 atoms, 294 k-points, bands at 56 k-points): 10 s on 4 vCPUs (AMD EPYC).", "r²SCAN single point with band energies, 9 runs (9 atoms, 294 k-points): from 7 s (bands at 126 k-points) to 25 s (bands at 952 k-points) on 16 vCPUs (AMD EPYC), summing to 2.3 min.", "BoltzTraP2, band interpolation and Boltzmann transport, 5 runs (9 atoms, 7 bands): from 6 s (56 irreducible k-points) to 32 s (1,904 irreducible k-points) on 4 vCPUs (AMD EPYC), summing to 71 s.", "Together these used 42 vCPU-minutes."]}}